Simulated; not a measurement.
{"material": "amorphous TiO₂", "defect": "W in place of Ti", "method": "These results are calculated by density functional theory, in the hybrid HSE06 unless a key names another functional. The film is modelled by 6 periodic cells, with no surface, which were chosen from 8 for a low energy and a wide gap. First the learned potential PET-MAD-S 1.6 quenched them from the melt at about 50 K/ps, with springs to keep hot anions from pairing. r²SCAN then aged each by keeping whichever of over 100 local disturbances lowered it, and r²SCAN+rVV10 relaxed it to zero stress. Plain r²SCAN then relaxed its atoms once more. Each site is a random Ti atom of a cell. The film only relaxes about the defect, and isn't melted or annealed with it, so an impurity that was there during growth may be bonded otherwise. Our plane-wave PAW DFT code relaxed each charge at fixed volume and spin, first in r²SCAN (500 eV) from distorted starts and from the neighbouring charges' structures, and then in HSE06 (450 eV) from the best of those, at Γ. Spin–orbit coupling and zero-point motion are left out. Charged cells have Kumagai and Oba's correction, and vertical levels that of Gake et al., both in our own code, with the film's dielectric constants from perturbation theory in r²SCAN, at Γ in one to three of its cells.", "known_error": "In our tests, mostly on vacancies, H and main-group guests in oxides and nitrides, a site's thermodynamic level in HSE06 moved by 0.05 eV in VASP at the same structures (root mean square), by 0.2 in a cell four times as large, and by 0.2 with 60% more starts, which moved a mean of six sites by 0.1. Most hardly moved, and a few by 1 eV or more. Those starts moved HSE06's vertical levels by 0.4 eV, and formation energies in both HSE06 and r²SCAN by 0.2, apart from two sites in Si₃N₄. Where we compared them, HSE06's gaps of such cells lay from about 1.5 eV under measured ones (SiO₂ and AlN) to about 1 over (Nb₂O₅), so whether a level near an edge is in a real film's gap isn't settled.", "check_against_measurements": "In HSE06, eleven vertical levels in amorphous oxides were 0.9 eV from measured absorption, photoemission and detrapping energies (root mean square), which misses our bar of 0.6, though an absorption also has the attraction that these leave out. The error in a change was 1.2 eV, against 2.1 for predicting none. HSE06's thermodynamic levels in two silicate glasses failed against redox potentials in melts: under 80% of pairs were in order, and changes were worse than predicting none. A melt compensates each charge and these cells don't, and the errors follow the defect's charge, by about 1 eV for each unit.", "definitions": "A level is the Fermi level at which two relaxed charges are equal in energy, whatever barrier lies between them. A vertical level keeps the atoms of its first charge, and has no attraction between electron and hole. Each method's edges are its own highest filled and lowest empty levels of the same cell with nothing added. They can be tail states, and they and the film's own traps can lie on the miscoordinated atoms that a fast quench leaves. U is the level at which a charge gains an electron less that at which it loses one. It is given only at sites where every carrier is on or beside the defect, and the spin on the W changes in both steps with no bond between anions made or broken, so its mean needn't be the difference of the mean levels. A carrier counts as spread if under about half of it lies in a sphere of 15 atoms' volume. So small a cell can't hold a shallow, hydrogen-like state. A state with no unpaired electron is spin-restricted. Each method has its own state of each charge, which is the lowest that it found, except that one with a spread carrier has to be 0.7 eV lower to count, and one with a carrier trapped elsewhere 0.5 eV. Charges that weren't tried can be lower, as the film itself can trap further carriers. A bond is any contact within 0.45 Å of the covalent radii's sum that no third atom bridges at over 80°. Formation energies have the Fermi level at the method's own valence edge, and exchange atoms with bcc W and ω-Ti. They leave out what the glass itself gained, where undoing the defect shows a gain. If the W held all the change, its formal valence would be the charge plus 4. An atom's spin or share is that in its Voronoi cell.", "charges_tried": ["+2", "+1", "0", "−1"], "site": "5 of 6", "place_angstrom": [10.57, 8.75, 0.02], "bonds_of_the_Ti_that_was_there_in_r2scan": "O at 1.76, O at 1.81, O at 1.92, O at 1.96, O at 2.04 Å", "the_host_cells_atoms_by_number_of_bonds_in_r2scan": {"O": {"2": 16, "3": 49, "4": 7}, "Ti": {"5": 12, "6": 21, "7": 3}}, "structure_before_relaxing_made_from_the_r2scan_host": {"lattice_angstrom": [[10.598, 0.088, -0.123], [0.089, 10.547, -0.091], [-0.128, -0.089, 11.126]], "positions_angstrom": {"O1": [3.13, 9.48, 5.54], "O2": [3.75, 8.34, 9.42], "O3": [0.63, 1.91, 8.08], "O4": [7.34, 2.26, 3.4], "O5": [7.53, 2.37, 9.15], "O6": [6.27, 10.16, 5.37], "O7": [8.81, 9.53, 0.02], "O8": [8.12, 7.13, 4.63], "O9": [8.92, 0.26, 5.01], "O10": [9.63, 1.46, 10.42], "O11": [5.44, 4.07, 9.72], "O12": [1.95, 5.38, 2.14], "O13": [6.67, 7.08, 6.96], "O14": [5.39, 8.2, 3.67], "O15": [3.64, 4.04, 0.66], "O16": [0.79, 0.66, 3.8], "O17": [9.02, 5.43, 6.49], "O18": [6.1, 1.52, 6.97], "O19": [10.34, 7.64, 5.94], "O20": [7.91, 5.31, 10.35], "O21": [2.17, 3.1, 3.22], "O22": [5.11, 6.12, 11.08], "O23": [2.23, 6.89, 5.01], "O24": [5.13, 3.42, 3.04], "O25": [3.52, 4.98, 4.67], "O26": [7.21, 5.79, 2.03], "O27": [8.35, 9.03, 6.47], "O28": [0.64, 10.0, 6.58], "O29": [6.01, 10.56, 2.42], "O30": [3.5, 0.93, 7.66], "O31": [9.66, 4.08, 8.82], "O32": [0.9, 4.98, 6.38], "O33": [2.56, 6.31, 10.87], "O34": [4.18, 6.16, 2.51], "O35": [1.37, 2.35, 0.89], "O36": [4.38, 1.67, 1.07], "O37": [5.25, 1.43, 9.38], "O38": [9.12, 7.21, 8.45], "O39": [0.69, 5.95, 9.11], "O40": [3.6, 5.98, 8.48], "O41": [7.16, 1.04, 0.64], "O42": [3.0, 0.09, 2.86], "O43": [9.89, 7.13, 0.0], "O44": [0.43, 8.78, 4.14], "O45": [6.05, 5.76, 4.3], "O46": [0.76, 10.27, 1.14], "O47": [2.78, 3.23, 9.5], "O48": [1.81, 7.35, 7.38], "O49": [5.58, 9.85, 10.35], "O50": [8.08, 4.43, 4.51], "O51": [7.53, 10.13, 8.44], "O52": [6.28, 7.63, 9.26], "O53": [3.29, 3.84, 7.0], "O54": [4.33, 6.8, 6.23], "O55": [10.52, 4.6, 0.42], "O56": [8.95, 1.49, 7.19], "O57": [2.75, 0.55, 10.2], "O58": [6.61, 8.27, 1.22], "O59": [4.0, 8.55, 0.94], "O60": [9.91, 2.73, 2.27], "O61": [2.97, 8.24, 3.13], "O62": [1.12, 8.0, 1.58], "O63": [0.93, 8.61, 9.83], "O64": [8.27, 8.79, 3.0], "O65": [1.73, 1.91, 5.9], "O66": [6.5, 4.29, 7.0], "O67": [9.08, 0.44, 2.24], "O68": [4.9, 9.3, 7.54], "O69": [9.97, 2.68, 5.0], "O70": [6.81, 3.5, 1.24], "O71": [4.1, 1.34, 4.84], "O72": [-0.13, 4.94, 3.57], "Ti73": [7.53, 0.26, 6.55], "Ti74": [-0.62, 4.42, 5.19], "Ti75": [2.81, 5.58, 6.51], "Ti76": [0.62, 4.04, 2.14], "Ti77": [2.39, 1.54, 4.17], "Ti78": [2.83, 2.16, 11.14], "Ti79": [10.36, 1.41, 0.96], "Ti80": [6.63, 4.93, 0.08], "Ti81": [4.56, 0.14, 6.1], "Ti82": [7.0, 7.32, 3.13], "Ti83": [5.91, 1.85, 1.92], "Ti84": [4.88, 7.5, 7.9], "Ti85": [9.0, 1.65, 3.63], "Ti86": [9.2, 8.66, 4.8], "Ti87": [9.77, 5.48, 10.18], "Ti88": [9.52, 2.36, 8.8], "Ti89": [4.16, 10.36, 9.14], "Ti90": [2.43, 2.4, 7.66], "Ti91": [1.58, 8.54, 5.8], "Ti92": [3.72, 4.79, 10.17], "Ti93": [6.8, 0.66, 9.95], "Ti94": [6.84, 4.29, 3.14], "Ti95": [7.78, 9.87, 1.47], "Ti96": [1.46, 9.57, 2.8], "Ti97": [2.67, 6.98, 1.54], "Ti98": [10.46, 6.39, 7.28], "Ti99": [7.19, 5.58, 5.88], "Ti100": [4.5, 9.42, 2.48], "Ti101": [0.01, 1.09, 6.36], "Ti102": [2.07, 7.3, 9.3], "Ti103": [7.72, 8.19, 8.07], "Ti104": [3.97, 6.92, 4.31], "Ti105": [6.11, 2.94, 8.19], "Ti106": [3.55, 4.41, 2.94], "Ti107": [5.35, 7.99, 10.91], "W108": [10.57, 8.75, 0.02]}}, "gap_in_hse06_ev": 4.22, "gap_in_r2scan_ev": 2.98, "levels": [{"charges": "+2/+1", "above_valence_edge_in_hse06_ev": 3.65, "below_conduction_edge_in_hse06_ev": 0.57, "above_valence_edge_in_r2scan_ev": 2.74}, {"charges": "+1/0", "above_valence_edge_in_hse06_ev": 3.34, "below_conduction_edge_in_hse06_ev": 0.88, "above_valence_edge_in_r2scan_ev": 2.84, "notes_on_hse06": ["Here a carrier lies mainly on the film's atoms beyond the defect's first neighbours at charge 0, in a trap that the film has anyway or that the defect made."]}, {"charges": "0/−1", "above_valence_edge_in_hse06_ev": 3.65, "below_conduction_edge_in_hse06_ev": 0.57, "above_valence_edge_in_r2scan_ev": 2.96, "notes_on_hse06": ["Here a carrier lies mainly on the film's atoms beyond the defect's first neighbours at charge 0 and −1, in a trap that the film has anyway or that the defect made."]}, {"charges": "+2/0", "above_valence_edge_in_hse06_ev": 3.49, "below_conduction_edge_in_hse06_ev": 0.72, "above_valence_edge_in_r2scan_ev": 2.79, "notes_on_hse06": ["Here a carrier lies mainly on the film's atoms beyond the defect's first neighbours at charge 0, in a trap that the film has anyway or that the defect made."]}], "vertical_levels": [{"from_charge": "+1", "to_charge": "+2", "above_valence_edge_in_hse06_ev": 2.72, "below_conduction_edge_in_hse06_ev": 1.49}], "states_in_hse06": [{"charge": "+2", "unpaired_electrons": 0, "lowest_of_the_charges_tried_at_fermi_levels": "below 3.49 eV", "formation_energy_in_r2scan_ev": -1.32, "correction_included_in_hse06_ev": 0.38, "bonds_of_the_added_W": "O at 1.75, O at 1.76, O at 1.82, O at 1.91, O at 2.02 Å", "unpaired_electrons_tried_in_either_method": [0], "starts": {"HSE06": 1, "r²SCAN": 7}, "largest_force_ev_per_angstrom": 0.027, "relaxed_positions_of_atoms_that_moved_over_0.15_angstrom": {"O7": [8.97, 9.52, 0.04], "O58": [6.73, 8.28, 1.11], "Ti87": [9.81, 5.33, 10.17], "Ti102": [2.16, 7.15, 9.23]}}, {"charge": "+1", "unpaired_electrons": 1, "carriers": "on or beside the defect", "formation_energy_in_r2scan_ev": 1.42, "correction_included_in_hse06_ev": 0.15, "bonds_of_the_added_W": "O at 1.76, O at 1.82, O at 1.90, O at 1.92, O at 2.01 Å", "atoms_with_most_spin": [{"atom": "W108", "spin": 0.54}, {"atom": "Ti95", "spin": 0.14, "from_the_added_atom_angstrom": 3.4, "bonds": "O at 1.84, O at 1.91, O at 1.92, O at 1.99, O at 2.02, O at 2.10 Å"}], "other_minima": [{"uncorrected_energy_over_this_in_hse06_ev": -0.26, "unpaired_electrons": 1, "carriers": "some trapped elsewhere in the film"}], "unpaired_electrons_tried_in_either_method": [1], "starts": {"HSE06": 2, "r²SCAN": 8}, "largest_force_ev_per_angstrom": 0.04, "relaxed_positions_of_atoms_that_moved_over_0.15_angstrom": {"Ti102": [2.15, 7.15, 9.22]}}, {"charge": "0", "unpaired_electrons": 2, "carriers": "some trapped elsewhere in the film", "lowest_of_the_charges_tried_at_fermi_levels": "above 3.49 eV and below 3.65 eV", "formation_energy_in_r2scan_ev": 4.26, "bonds_of_the_added_W": "O at 1.76, O at 1.76, O at 1.79, O at 1.92, O at 2.02 Å", "atoms_with_most_spin": [{"atom": "Ti95", "spin": 0.8, "from_the_added_atom_angstrom": 3.5, "bonds": "O at 1.96, O at 1.99, O at 2.02, O at 2.03, O at 2.06, O at 2.08 Å"}, {"atom": "Ti75", "spin": 0.8, "from_the_added_atom_angstrom": 6.3, "bonds": "O at 1.97, O at 2.04, O at 2.06, O at 2.10, O at 2.11, O at 2.25, O at 2.26 Å"}], "other_minima": [{"uncorrected_energy_over_this_in_hse06_ev": 0.69, "unpaired_electrons": 0}, {"uncorrected_energy_over_this_in_hse06_ev": 0.79, "unpaired_electrons": 0, "carriers": "on or beside the defect"}], "unpaired_electrons_tried_in_either_method": [0, 2], "starts": {"HSE06": 5, "r²SCAN": 10}, "largest_force_ev_per_angstrom": 0.018, "relaxed_positions_of_atoms_that_moved_over_0.15_angstrom": {"O7": [9.05, 9.57, -0.02], "Ti102": [2.17, 7.15, 9.22]}}, {"charge": "−1", "unpaired_electrons": 3, "carriers": "some trapped elsewhere in the film", "lowest_of_the_charges_tried_at_fermi_levels": "above 3.65 eV", "formation_energy_in_r2scan_ev": 7.21, "correction_included_in_hse06_ev": -0.08, "bonds_of_the_added_W": "O at 1.75, O at 1.76, O at 1.79, O at 1.93, O at 2.03 Å", "atoms_with_most_spin": [{"atom": "Ti95", "spin": 0.81, "from_the_added_atom_angstrom": 3.5, "bonds": "O at 1.95, O at 2.00, O at 2.02, O at 2.03, O at 2.06, O at 2.07 Å"}, {"atom": "Ti75", "spin": 0.81, "from_the_added_atom_angstrom": 6.4, "bonds": "O at 1.96, O at 2.04, O at 2.06, O at 2.11, O at 2.13, O at 2.23, O at 2.28 Å"}, {"atom": "Ti102", "spin": 0.8, "from_the_added_atom_angstrom": 3.3, "bonds": "O at 1.94, O at 1.95, O at 2.00, O at 2.05, O at 2.08, O at 2.08 Å"}], "other_minima": [{"uncorrected_energy_over_this_in_hse06_ev": 0.04, "unpaired_electrons": 1}], "unpaired_electrons_tried_in_either_method": [1, 3], "starts": {"HSE06": 4, "r²SCAN": 13}, "largest_force_ev_per_angstrom": 0.014, "relaxed_positions_of_atoms_that_moved_over_0.15_angstrom": {"O6": [6.17, 10.18, 5.5], "O7": [8.98, 9.54, 0.01], "O18": [6.36, 1.73, 6.92], "O58": [6.47, 8.31, 1.27], "O63": [0.77, 8.68, 9.82], "Ti81": [4.34, -0.03, 6.08], "Ti87": [9.82, 5.34, 10.17], "Ti91": [1.45, 8.44, 5.79], "Ti95": [7.66, 9.93, 1.56]}}]}